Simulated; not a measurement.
{"formula": "BaAl2Te4", "space_group": "P4/nbm", "property": "point defect", "of": {"defect": "Ni on Al's site", "site": ["Al", "2c", 0.75, 0.25, 0]}, "method": {"name": "r²SCAN+rVV10 supercell at one k-point, searched from several starting structures in PBEsol, corrected for its size, and set against HSE06's band edges", "program": "VASP 6.6.1, with our DFT code for the band edges and the permittivity, and pydefect 0.10.1 for the correction", "known_error": "Twenty-nine levels of Ti to Cu, nearly all in tetrahedral semiconductors, were 0.2 eV from measured ones on average, but both in gaps of over 3.5 eV were 0.8 too high; formation energies were 0.5 eV off for Schottky and Frenkel pairs, nearly all in halides, and a like calculation of neutral oxygen vacancies was 0.8 eV off."}, "notes": ["Charges from +3 to −3 were calculated, in a supercell of 56 atoms whose images lie 13.4 Å apart. There, at one mean-value k-point, away from Γ, VASP relaxed 38 defect structures with PBEsol, and then, with r²SCAN+rVV10, the best at each charge that the defect held. A relaxation stops, often at its first step in the second functional, once it is predicted to gain under 4 meV more in the first or 8 meV in the second, and that gain is counted. One that runs out of steps may have up to 50 meV left. The size correction (after Kumagai and Oba) uses a static permittivity of 8.7 to 10.6 by axis. Of two sites it is on the one that is lowest at a charge of −1, by 0.11 eV in PBEsol. Its other charges were started only there, and on another site its levels may differ.", "The remaining notes are on the crystal's structure and ground state.", "The gap in r²SCAN+rVV10 is typically 20 to 30% too narrow, by our tests.", "With spin–orbit coupling a gap in r²SCAN+rVV10 is usually too narrow, so it needn't be nearer the real one than the gap without."], "caution": "Some of these results are doubtful; see the notes after them.", "values": {"host_band_gap_eV": 2.25, "stable_charges": [1, 0, -1], "transition_levels": [{"charges": "+1/0", "above_valence_band_eV": 0.28, "below_conduction_band_eV": 1.98}, {"charges": "0/-1", "above_valence_band_eV": 1.05, "below_conduction_band_eV": 1.2}], "formation_energy_with_fermi_level_at_valence_band_top_eV": {"+3": 1.99, "+2": 1.38, "+1": 1.0, "0": 1.28, "-1": 2.33, "-2": 4.68}, "formation_energy_with_fermi_level_in_mid_gap_eV": 1.21, "growth_for_these_energies": {"favours_the_defect": "most", "chemical_potentials_from_elements_at_0_K_eV": {"Ni": -0.2, "Al": -1.21}, "in_equilibrium_with": ["solid BaTe from the Materials Project", "solid NiTe₂ from the Materials Project", "solid Ni₅AlTe₂ (structure by analogy)"]}, "unpaired_electrons": {"+1": null, "0": 3, "-1": 2}, "capture_of_a_carrier": {"charge_before": 0, "captures": "electron", "zero_phonon_line_eV": 1.2, "relaxation_energy_eV": 0.34, "mean_phonon_energy_meV": 15, "huang_rhys_factor": 23.2, "classical_barrier_to_nonradiative_capture_eV": 0.55, "emission_peak_if_radiative_eV": 0.86, "emission_width_at_300_K_eV": 0.32}}, "structure": {"origin_choice": 2, "cell": {"a": 8.551, "c": 6.709}, "sites": [["Ba", "2a", 0.25, 0.25, 0], ["Al", "2c", 0.75, 0.25, 0], ["Al", "2d", 0.75, 0.25, 0.5], ["Te", "8m", 0.0821, 0.9179, 0.2513]], "relaxed_in": "r²SCAN+rVV10", "starting_structure": "a measured one from the Crystallography Open Database"}, "ground_state": {"method": "r²SCAN+rVV10", "program": "our DFT code", "energy_above_hull_meV_per_atom": 0, "magnetic_order": "none"}, "notes_on_the_results": {"notes": ["Aligned by the mean electrostatic potential, HSE06's valence-band top lies 0.23 eV below r²SCAN+rVV10's, and its conduction-band bottom 0.10 eV above r²SCAN+rVV10's, whose gap is 1.93 eV with the supercell's settings. These values leave out spin–orbit coupling, which narrows the ground state's gap by 0.24 eV. Unless it is said below, a deep level stays put while those edges move, so its depth changes by that edge's shift.", "At a charge of −1, with two unpaired electrons and 78% of the atoms' spin on one Ni, it has 4 Te at 2.59 to 2.62 Å, where Al had 4 Te at 2.64 Å. At a charge of 0, with three unpaired electrons and 59% of the atoms' spin on one Ni, it has 4 Te at 2.56 Å, where Al had 4 Te at 2.64 Å. At a charge of +1, it has 4 Te at 2.44 Å, where Al had 4 Te at 2.64 Å.", "At a charge of 0 the defect can capture an electron from the conduction-band bottom, which frees 1.20 eV. The atoms then move, by 3.1 amu^½ Å in mass-weighted distance, and give 0.34 eV to phonons, so the emission peaks at 0.86 eV. Of that relaxation, 0.10 eV is the correction for the cell's size, mostly for the ions' polarisation beyond it. The motion and its forces are only those within the cell. By the forces that set off that motion, the phonons' mean energy is 15 meV, and so the Huang–Rhys factor is 23. That makes the band 0.16 eV wide at half its height in the cold, and 0.32 eV at 300 K. The two states' parabolas cross 0.55 eV up, which is the classical barrier to capture without light. Any error in HSE06's gap passes into these energies. Stiff modes rule the phonons' mean energy, so the Huang–Rhys factor is a lower bound. This isn't the light of a transition within Ni's own d or f shells, which wasn't calculated. In our tests in GaN, this method's emission peaks were 0.15 to 0.9 eV too low.", "Where Ni has a partly filled d or f shell, its levels are less sure, since r²SCAN misplaces such a shell. The spin isn't settled, since with two unpaired electrons the charge of +1 lies only about 0.02 eV higher than with none.", "With the Fermi level at the valence-band top, the formation energy is 7.88 eV at a charge of −3. By these runs that charge is never stable, and in a larger cell the defect may not keep it.", "At a charge of +3 and +2, where it isn't stable, the last carriers may be the band's own, which only so small a cell holds near the defect. Only the nearest neighbours are listed, so longer bonds may be left out."]}, "run_times": {"this_property": ["Our DFT code, r²SCAN single point, 2 runs (14 atoms): 11 s (24 k-points) and 13 s (72 k-points) on 4 vCPUs (AMD EPYC).", "Our DFT code, r²SCAN single point with band energies (14 atoms, 24 k-points, bands at 34 k-points): 9 s on 16 vCPUs (AMD EPYC).", "Our DFT code, r²SCAN single point with band energies, 2 runs (14 atoms): 11 s (54 k-points, bands at 4 k-points) and 12 s (24 k-points, bands at 11 k-points) on 4 vCPUs (AMD EPYC).", "Our DFT code, HSE06 single point with band energies (14 atoms, 36 k-points, bands at 1 k-point): 1.8 min on 16 vCPUs (Intel Xeon).", "Our DFT code, r²SCAN DFPT Γ-point phonons, permittivity and Born charges with their ground state (14 atoms, 36 k-points, further k-points of its own for the field's response): 14 min on 4 vCPUs (AMD EPYC 7R32).", "pydefect, finite-size charge corrections, 43 runs: 2 to 4 s each on 4 vCPUs (Intel Xeon), summing to 95 s.", "Its runs, timed or not, include those on the perfect crystal, and any on an element, but not those behind its hull of competing phases."]}}